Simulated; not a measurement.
{"formula": "CaPt2Au4", "space_group": "I4/mmm", "property": "relaxed structure and formation energy", "method": {"name": "r²SCAN", "program": "dft", "known_error": "On alloys and other crystals with few anions or none in our tests, it missed measured formation enthalpies by 0.05 eV per atom and volumes by 1.5% on average. Its competing phases and elements may have used any of our builds. Put on one zero, their energies agreed within 0.13 meV per atom in nine of ten, but about one magnetic run in fifty ended in another state."}, "notes": ["A learned potential took the relaxation's first steps, and DFT finished it. No distortion of lower symmetry was looked for, except any that an order of spins or orbitals brings, so the crystal may be unstable against one.", "The values with spin–orbit coupling rest on a further run, with no atom moved. All the others leave it out.", "The hull is built from a list of measured and predicted phases of these elements, in the same method. Most of those were relaxed by a learned potential and then loosely by DFT, which in a few left the potential's cell as it was.", "In our tests the cohesive energies of 22 transition metals missed by 0.4 eV per atom on average, and a compound carries its elements' errors in proportion.", "The states at the Fermi level are averaged over about 0.1 eV.", "The formation energy is relative to fcc Ca, fcc Pt and fcc Au.", "Our list of phases has no other structure of this formula, so none was compared."], "structure": {"cell": {"a": 6.896, "c": 5.461}, "sites": [["Ca", "2a", 0, 0, 0], ["Pt", "4d", 0, 0.5, 0.25], ["Au", "8h", 0.2978, 0.2978, 0]], "relaxed_in": "r²SCAN", "before_relaxation": {"source": "a calculated one from the Alexandria database", "space_group": "I4/mmm", "cell": {"a": 6.96, "c": 5.518}, "sites": [["Ca", "2a", 0, 0, 0], ["Pt", "4d", 0, 0.5, 0.25], ["Au", "8h", 0.2973, 0.2973, 0]]}}, "values": {"formation_energy_eV_per_atom": -0.407, "energy_above_hull_meV_per_atom": 39, "cohesive_energy_eV_per_atom": 4.28, "band_gap_eV": 0.0, "states_at_fermi_level_per_eV_per_atom": 0.38, "unenhanced_sommerfeld_coefficient_mJ_per_K2_per_mol_of_atoms": 0.9, "density_g_per_cm3": 15.58, "volume_Å3_per_atom": 18.55, "magnetic_order": "none", "formation_energy_with_spin_orbit_eV_per_atom": -0.404, "band_gap_with_spin_orbit_eV": 0.0, "states_at_fermi_level_with_spin_orbit_per_eV_per_atom": 0.41, "dimensions_of_bonding": 3, "is_polar": false, "nearest_neighbours_Å": {"Pt–Pt": 2.73, "Au–Au": 2.79, "Ca–Au": 2.9}, "neighbours": {"Ca": "12 Au (4 at 2.90 and 8 at 3.37 Å)", "Pt": "2 Pt at 2.73 Å and 8 Au at 2.83 Å", "Au": "4 Au (2 at 2.79 and 2 at 2.89 Å), 4 Pt at 2.83 Å and 3 Ca (1 at 2.90 and 2 at 3.37 Å)"}, "shortest_distances_of_other_pairs_Å": {"Ca–Pt": 3.71}, "lowest_mixture_of_other_formulas": [{"formula": "Ca3Pt7Au2", "space_group": "R-3m", "share_of_atoms": 0.49, "formation_energy_eV_per_atom": -0.798, "structure_is_from": "Alexandria"}, {"formula": "Au", "share_of_atoms": 0.367}, {"formula": "CaAu6", "space_group": "C2/c", "share_of_atoms": 0.143, "formation_energy_eV_per_atom": -0.388, "structure_is_from": "OQMD"}], "energy_above_that_mixture_meV_per_atom": 39}, "notes_on_the_results": {"notes": ["No lower state came from starting with parallel spins."]}, "run_times": {"relaxation_and_ground_state": ["The learned potential PET-MAD, first guess at the structure, which DFT may not use (7 atoms): 15 s on 4 vCPUs (AMD EPYC).", "r²SCAN single point, 5 runs (7 atoms): from 9 s (256 k-points, light settings) to 15 s (9×9×9 k-mesh) on 4 vCPUs (AMD EPYC), summing to 62 s.", "r²SCAN relaxation (7 atoms, 7×7×7 k-mesh, 6 steps): 18 s on 4 vCPUs (AMD EPYC).", "r²SCAN relaxation (7 atoms, 9×9×9 k-mesh, 4 steps): 10 s on 16 vCPUs (AMD EPYC).", "r²SCAN single point with band energies (7 atoms, 7×7×7 k-mesh, bands at 150 k-points): 21 s on 4 vCPUs (AMD EPYC).", "r²SCAN single point with density of states (7 atoms, 6×6×6 k-mesh, 12×12×12 k-mesh for the density of states): 19 s on 4 vCPUs (AMD EPYC).", "r²SCAN+SOC single point with density of states (7 atoms, 6×6×6 k-mesh, 12×12×12 k-mesh for the density of states): 18 s on 16 vCPUs (AMD EPYC).", "Together these used 16 vCPU-minutes."]}}